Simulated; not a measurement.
{"material": "Pm-3m BaNbO₃(111) on P-62m Pd₂Si(11-21)", "family": "joints between two conductors", "design": {"substrate": "Pd2Si", "film": "BaNbO3", "fit": 1}, "method": "One abrupt interface between two stoichiometric slabs in vacuum, at 0 K, with the film strained to the substrate. Indices are on the axes of each space group's standard setting. Each crystal was relaxed beforehand in r²SCAN+rVV10 in VASP. The learned potential PET-MAD ranked its faces and endings, and with D3 chose the arrangement, and but for magnetic metals and some other magnets set the film's thinning and inner displacements and each slab's far face, which DFT holds as they are. r²SCAN+rVV10 in our DFT code (PAW, 480 eV, dipole correction) relaxed up to 6 Å on each side of the interface, and the same atoms of each slab alone, for up to three pairs of endings. The values are those of the pair with the highest work of separation less the cost of its two cuts, which is the potential's less what the bare slabs gain in DFT.", "check_against_measurements": {"summary": "The works were compared with published values for 30 pairs. The 6 pairs of solid elements, whose values rest on estimated surface energies, were 0.27 J/m² off (root mean square), but the 24 of a metal on a carbide, nitride or boride, mostly measured as liquid drops and then raised by 28% (the median by which the solid metals' calculated surface energies exceed their liquids' measured surface tensions), were 1.3 J/m² too high on average, and their differences hardly beat predicting none (1.15 against 1.26 J/m²). The work functions of 41 faces, nearly all of elements, were 0.31 eV off, and 0.11 eV too low on average. Works between other compounds, and the distance, are unchecked. About a fifth of the library was added after this comparison: most of its magnets, ordered alloys and semimetals, every crystal of over 24 atoms, and those with Pr, Nd or a noble gas.", "properties": {"work of separation": {"bar": "missed, with an error in a change of 1.18 J/m², against a bar of 0.45 and 1.44 for predicting no change", "least_change_taken_as_resolved": "1.45 J/m²"}, "contact potential": {"bar": "missed, with an error in a change of 0.41 eV, against a bar of 0.30 and 0.82 for predicting no change", "least_change_taken_as_resolved": "0.45 eV"}}}, "warnings": ["BaNbO₃ is taken to have no magnetic order, and so has no spin here, whether or not r²SCAN would give it a moment.", "Nothing tests how far the two crystals would react in time, or whether this interface could be grown. Other faces, endings or oxygen contents can give very different values."], "substrate": {"formula": "Pd2Si", "space_group": "P-62m", "lattice_lengths_A": [6.466, 6.466, 3.492], "face": "(11-21)", "cells_in_the_ending": 1, "outer_planes_before_relaxing": "Pd₂Si₂, Pd₃ at 0.6 Å, PdSi at 1.2 Å, Pd₂Si₂ at 2.5 Å", "on_the_relaxed_bare_face": "each element's outermost atom lies at a depth of 0.0 Å for Pd and 0.0 Å for Si", "bare_work_function_eV": 5.09}, "film": {"formula": "BaNbO3", "space_group": "Pm-3m", "lattice_lengths_A": [4.087, 4.087, 4.087], "face": "(111)", "cells_in_the_ending": 1, "outer_planes_before_relaxing": "Nb, BaO₃ at 1.2 Å, Nb at 2.4 Å", "on_the_relaxed_bare_face": "each element's outermost atom lies at a depth of 0.0 Å for Nb, 0.9 Å for O and 1.2 Å for Ba", "note": "The lattice lengths are the unstrained crystal's, and the bare levels the strained film's.", "bare_work_function_eV": 4.15}, "fit": "4 cells of BaNbO₃(111) on 2 of Pd₂Si(11-21), with [1-21] along [11-2-6], in 106.6 Å² and 190 atoms; the film is strained by −3.1% and −4.9% in the plane and +3.9% along its normal", "values": {"work_of_separation_J_per_m2": 3.38, "shortest_distance_across_A": 2.62, "contact_potential_eV": -0.94}, "standard_errors": {}, "definitions": {"work_of_separation_J_per_m2": "The energy to part the interface into two relaxed slabs, with the film still strained.", "shortest_distance_across_A": "The shortest distance between an atom of the substrate and one of the film.", "contact_potential_eV": "The film's work function less the substrate's, on the bare faces that join."}, "search": ["the learned potential PET-MAD, with D3's dispersion, relaxed 32 placings of 2 pairs of endings, and has a work of separation of 3.27 J/m² for this one", "Pd₂Si ends, before relaxing and in one cell of its face, in Pd₂Si₂, Pd₃ at 0.6 Å, PdSi at 1.2 Å, Pd₂Si₂ at 2.5 Å", "BaNbO₃ ends, before relaxing and in one cell of its face, in Nb, BaO₃ at 1.2 Å, Nb at 2.4 Å"], "other_endings": [], "bonding": "shortest distance across 2.62 Å (Nb–Si, the film's atom first); contacts within 1.17 times their covalent radii and 0.7 Å of both atoms' shortest: Nb–Si 3.8 per nm² at 2.62–2.72 Å, Nb–Pd 9.4 per nm² at 2.64–3.16 Å, Ba–Pd 3.8 per nm² at 3.19–3.94 Å, Ba–Si 0.9 per nm² at 3.67 Å", "structure": {"cell_A": [[-6.163, 7.252, 0.0], [-8.534, -7.252, 0.0], [0.0, 0.0, 38.4]], "symbols": "Si Pd Pd Pd Pd Pd Pd Si Si Si Pd Pd Pd Pd Pd Pd Si Si Si Pd Pd Pd Pd Pd Pd Si Si Si Pd Pd Pd Pd Pd Pd Si Si Si Pd Pd Pd Pd Pd Pd Si Si Si Pd Pd Pd Pd Pd Pd Si Si Si Pd Pd Pd Pd Pd Pd Si Si Si Pd Pd Pd Pd Pd Pd Si Si Si Pd Pd Pd Pd Pd Pd Si Si Si Pd Pd Pd Pd Pd Pd Si Si Ba O O O Nb Ba O O O Nb Ba O O O Nb Ba O O O Nb Ba O O O Nb Ba O O O Nb Ba O O O Nb Ba O O O Nb Ba O O O Nb Ba O O O Nb Ba O O O Nb Ba O O O Nb Ba O O O Nb Ba O O O Nb Ba O O O Nb Ba O O O Nb Ba O O O Nb Ba O O O Nb Ba O O O Nb Ba O O O Nb", "substrate_atoms": 90, "positions_from_the_learned_potential_A": [[-14.1, -0.7, 7.5], [-12.59, -2.48, 7.48], [-10.81, -4.56, 7.98], [-6.86, 1.67, 7.92], [-9.07, -0.2, 7.92], [-7.85, -2.75, 8.48], [-4.55, 0.05, 8.48], [-10.41, -2.11, 8.42], [-4.75, 2.69, 8.42], [-9.72, -5.84, 9.68], [-14.32, -0.44, 9.9], [-3.99, 4.68, 10.27], [-9.81, -3.45, 10.35], [-3.53, 1.87, 10.34], [-9.7, -0.69, 10.66], [-6.29, 2.21, 10.66], [-12.21, -0.03, 10.97], [-6.53, 4.8, 10.97], [-11.38, -3.9, 12.12], [-1.25, 1.47, 12.15], [-14.16, -0.64, 12.62], [-11.45, -1.53, 12.68], [-5.18, 3.81, 12.68], [-3.94, 1.26, 13.09], [-9.15, -3.17, 13.09], [-6.5, 1.87, 13.25], [-9.33, -0.54, 13.25], [-13.08, -1.9, 14.41], [-2.98, 3.5, 14.6], [-1.17, 1.37, 14.96], [-5.81, 0.41, 15.02], [-8.0, -1.46, 15.02], [-5.72, 3.2, 15.39], [-10.78, -1.1, 15.39], [-9.38, -3.43, 15.63], [-3.64, 1.45, 15.63], [-7.39, 0.05, 16.95], [-4.6, 5.41, 16.77], [-2.86, 3.35, 17.55], [-8.64, -4.89, 17.41], [-2.33, 0.47, 17.41], [-8.77, -2.07, 17.61], [-5.09, 1.06, 17.6], [-11.08, -1.44, 17.99], [-5.34, 3.43, 17.99], [-6.75, -0.7, 7.5], [-5.24, -2.48, 7.48], [-9.63, 2.7, 7.98], [-8.04, -5.58, 7.92], [-1.72, -0.2, 7.92], [-6.66, 4.5, 8.48], [-11.9, 0.05, 8.48], [-3.07, -2.11, 8.42], [-5.94, -4.57, 8.42], [-8.54, 1.41, 9.68], [-6.97, -0.44, 9.9], [-5.17, -2.57, 10.27], [-8.62, 3.8, 10.35], [-10.88, 1.87, 10.34], [-2.35, -0.69, 10.66], [-7.48, -5.04, 10.66], [-4.87, -0.03, 10.97], [-7.72, -2.45, 10.97], [-10.19, 3.35, 12.12], [-8.6, 1.47, 12.15], [-6.81, -0.64, 12.62], [-4.11, -1.53, 12.68], [-6.37, -3.45, 12.68], [-11.3, 1.25, 13.08], [-7.95, 4.1, 13.08], [-7.69, -5.36, 13.24], [-2.0, -0.53, 13.24], [-5.69, -1.95, 14.54], [-10.28, 3.45, 14.56], [-8.5, 1.33, 15.0], [-13.18, 0.47, 15.03], [-6.88, 5.83, 15.03], [-6.82, -3.99, 15.42], [-3.5, -1.17, 15.42], [-8.15, 3.84, 15.64], [-11.01, 1.41, 15.64], [-0.01, 0.01, 17.04], [-5.84, -1.79, 17.18], [-10.12, 3.24, 17.42], [-7.49, 2.39, 17.54], [-9.69, 0.51, 17.54], [-7.26, 5.18, 17.73], [-12.48, 0.74, 17.73], [-3.5, -1.68, 17.86], [-6.32, -4.08, 17.87], [-3.81, 0.14, 30.92], [-10.7, -2.56, 30.42], [-1.69, 1.99, 30.42], [-4.29, 2.86, 30.42], [-0.66, 0.76, 29.55], [-2.73, 3.19, 28.3], [-4.38, -1.35, 28.01], [-4.88, 1.39, 28.0], [-2.25, 0.47, 28.02], [-3.83, 0.17, 26.97], [-0.67, 0.77, 25.67], [-3.28, 1.68, 25.67], [-2.81, -1.04, 25.67], [-9.68, -3.76, 25.67], [-2.72, 3.18, 24.47], [-3.84, 0.16, 23.27], [-10.7, -2.57, 23.27], [-1.69, 1.97, 23.26], [-4.3, 2.87, 23.27], [-0.64, 0.73, 21.98], [-2.73, 3.19, 20.76], [-4.4, -1.3, 20.9], [-4.87, 1.32, 20.89], [-2.25, 0.46, 20.85], [-3.77, 0.14, 19.66], [-8.08, -3.48, 30.92], [-6.43, 1.06, 30.42], [-5.96, -1.64, 30.42], [-8.56, -0.77, 30.42], [-4.93, -2.86, 29.55], [-6.99, -0.44, 28.3], [-8.65, -4.97, 28.01], [-9.14, -2.23, 28.0], [-6.52, -3.16, 28.02], [-8.1, -3.46, 26.97], [-4.94, -2.86, 25.67], [-7.55, -1.95, 25.67], [-7.07, -4.67, 25.67], [-5.41, -0.14, 25.67], [-7.0, -0.43, 24.47], [-8.1, -3.46, 23.27], [-6.45, 1.06, 23.27], [-5.97, -1.64, 23.29], [-8.57, -0.73, 23.27], [-4.97, -2.82, 22.01], [-7.0, -0.44, 20.49], [-8.65, -4.97, 20.85], [-9.07, -2.26, 20.89], [-6.56, -3.15, 20.9], [-8.09, -3.53, 19.66], [-9.03, 1.96, 30.92], [-1.22, -0.75, 30.42], [-6.91, 3.8, 30.42], [-3.35, -2.58, 30.42], [-5.88, 2.57, 29.55], [-7.94, 5.0, 28.3], [-9.6, 0.47, 28.01], [-10.09, 3.2, 28.0], [-7.47, 2.28, 28.02], [-9.05, 1.98, 26.97], [-5.89, 2.58, 25.67], [-8.5, 3.49, 25.67], [-8.02, 0.77, 25.67], [-6.36, 5.3, 25.67], [-7.94, 4.99, 24.48], [-9.05, 1.97, 23.26], [-1.22, -0.76, 23.26], [-6.92, 3.78, 23.28], [-3.36, -2.55, 23.27], [-5.88, 2.58, 21.98], [-7.89, 4.99, 20.83], [-9.59, 0.51, 20.84], [-10.09, 3.2, 20.83], [-7.51, 2.28, 20.84], [-9.1, 2.03, 19.67], [-4.76, 5.58, 30.92], [-5.49, -4.37, 30.42], [-11.17, 0.18, 30.42], [-7.61, -6.21, 30.42], [-10.15, -1.05, 29.55], [-12.21, 1.37, 28.3], [-5.33, 4.09, 28.01], [-5.82, 6.83, 28.0], [-11.74, -1.35, 28.02], [-4.78, 5.6, 26.97], [-10.16, -1.04, 25.67], [-12.76, -0.14, 25.67], [-3.76, 4.4, 25.67], [-10.63, 1.68, 25.67], [-12.2, 1.37, 24.48], [-4.77, 5.59, 23.26], [-5.49, -4.37, 23.27], [-11.17, 0.17, 23.28], [-7.61, -6.19, 23.26], [-10.15, -1.05, 21.98], [-12.22, 1.33, 20.83], [-5.31, 4.1, 20.92], [-5.79, 6.78, 20.81], [-11.75, -1.38, 20.93], [-4.74, 5.55, 19.53]], "relaxed_positions_A": [[-14.1, -0.7, 7.5], [-12.59, -2.48, 7.48], [-10.81, -4.56, 7.98], [-6.86, 1.67, 7.92], [-9.07, -0.2, 7.92], [-7.85, -2.75, 8.48], [-4.55, 0.05, 8.48], [-10.41, -2.11, 8.42], [-4.75, 2.69, 8.42], [-9.72, -5.84, 9.68], [-14.32, -0.44, 9.9], [-3.99, 4.68, 10.27], [-9.81, -3.45, 10.35], [-3.53, 1.87, 10.34], [-9.7, -0.69, 10.66], [-6.29, 2.21, 10.66], [-12.21, -0.03, 10.97], [-6.53, 4.8, 10.97], [-11.38, -3.9, 12.12], [-1.25, 1.47, 12.15], [-14.16, -0.64, 12.62], [-11.45, -1.53, 12.68], [-5.18, 3.81, 12.68], [-3.94, 1.27, 13.11], [-9.15, -3.16, 13.11], [-6.51, 1.87, 13.25], [-9.33, -0.53, 13.25], [-13.08, -1.9, 14.41], [-2.98, 3.5, 14.62], [-1.17, 1.37, 15.0], [-5.82, 0.43, 15.04], [-8.02, -1.44, 15.04], [-5.74, 3.22, 15.38], [-10.79, -1.07, 15.38], [-9.37, -3.41, 15.65], [-3.66, 1.45, 15.65], [-7.42, 0.08, 16.99], [-4.64, 5.45, 16.78], [-2.89, 3.39, 17.61], [-8.66, -4.84, 17.44], [-2.37, 0.5, 17.45], [-8.8, -2.03, 17.64], [-5.11, 1.1, 17.64], [-11.1, -1.42, 17.96], [-5.35, 3.47, 17.96], [-6.75, -0.7, 7.5], [-5.24, -2.48, 7.48], [-9.63, 2.7, 7.98], [-8.04, -5.58, 7.92], [-1.72, -0.2, 7.92], [-6.66, 4.5, 8.48], [-11.9, 0.05, 8.48], [-3.07, -2.11, 8.42], [-5.94, -4.57, 8.42], [-8.54, 1.41, 9.68], [-6.97, -0.44, 9.9], [-5.17, -2.57, 10.27], [-8.62, 3.8, 10.35], [-10.88, 1.87, 10.34], [-2.35, -0.69, 10.66], [-7.48, -5.04, 10.66], [-4.87, -0.03, 10.97], [-7.72, -2.45, 10.97], [-10.19, 3.35, 12.12], [-8.6, 1.47, 12.15], [-6.81, -0.64, 12.62], [-4.11, -1.53, 12.68], [-6.37, -3.45, 12.68], [-11.29, 1.26, 13.08], [-7.96, 4.09, 13.08], [-7.7, -5.36, 13.23], [-2.01, -0.52, 13.23], [-5.71, -1.93, 14.52], [-10.29, 3.46, 14.57], [-8.51, 1.36, 15.05], [-13.18, 0.48, 15.03], [-6.88, 5.83, 15.02], [-6.85, -3.99, 15.39], [-3.5, -1.14, 15.39], [-8.18, 3.86, 15.66], [-11.03, 1.44, 15.66], [-0.06, 0.07, 16.98], [-5.83, -1.79, 17.08], [-10.13, 3.26, 17.44], [-7.5, 2.44, 17.55], [-9.73, 0.53, 17.55], [-7.28, 5.24, 17.74], [-12.54, 0.78, 17.74], [-3.52, -1.66, 17.83], [-6.34, -4.04, 17.83], [-3.81, 0.15, 30.95], [-10.7, -2.56, 30.46], [-1.69, 1.99, 30.46], [-4.29, 2.86, 30.45], [-0.66, 0.77, 29.58], [-2.72, 3.19, 28.33], [-4.38, -1.34, 28.05], [-4.88, 1.4, 28.03], [-2.25, 0.47, 28.05], [-3.83, 0.17, 27.0], [-0.67, 0.77, 25.7], [-3.28, 1.68, 25.7], [-2.81, -1.04, 25.7], [-9.68, -3.76, 25.7], [-2.72, 3.19, 24.49], [-3.84, 0.17, 23.3], [-10.7, -2.56, 23.3], [-1.69, 1.97, 23.29], [-4.3, 2.88, 23.3], [-0.64, 0.74, 22.02], [-2.72, 3.18, 20.83], [-4.38, -1.31, 20.91], [-4.87, 1.32, 20.92], [-2.26, 0.47, 20.88], [-3.77, 0.16, 19.7], [-8.08, -3.48, 30.95], [-6.43, 1.07, 30.46], [-5.96, -1.63, 30.46], [-8.56, -0.76, 30.45], [-4.93, -2.86, 29.58], [-6.99, -0.44, 28.33], [-8.65, -4.97, 28.05], [-9.14, -2.23, 28.03], [-6.52, -3.15, 28.05], [-8.1, -3.46, 27.0], [-4.94, -2.85, 25.7], [-7.55, -1.95, 25.7], [-7.07, -4.66, 25.7], [-5.41, -0.13, 25.7], [-7.0, -0.43, 24.49], [-8.1, -3.45, 23.3], [-6.45, 1.07, 23.29], [-5.97, -1.64, 23.31], [-8.57, -0.73, 23.29], [-4.96, -2.82, 22.04], [-6.99, -0.44, 20.6], [-8.65, -4.96, 20.88], [-9.07, -2.25, 20.92], [-6.55, -3.15, 20.91], [-8.1, -3.51, 19.7], [-9.03, 1.96, 30.95], [-1.22, -0.74, 30.46], [-6.91, 3.81, 30.46], [-3.35, -2.58, 30.45], [-5.88, 2.58, 29.58], [-7.94, 5.0, 28.33], [-9.6, 0.47, 28.05], [-10.09, 3.21, 28.03], [-7.47, 2.28, 28.05], [-9.05, 1.98, 27.0], [-5.89, 2.59, 25.7], [-8.5, 3.49, 25.7], [-8.02, 0.77, 25.7], [-6.36, 5.31, 25.7], [-7.94, 5.0, 24.5], [-9.05, 1.98, 23.3], [-1.22, -0.76, 23.29], [-6.92, 3.78, 23.3], [-3.36, -2.55, 23.29], [-5.88, 2.58, 22.02], [-7.91, 5.0, 20.86], [-9.59, 0.5, 20.86], [-10.07, 3.18, 20.86], [-7.5, 2.28, 20.86], [-9.08, 2.01, 19.7], [-4.76, 5.59, 30.95], [-5.49, -4.37, 30.46], [-11.17, 0.18, 30.46], [-7.61, -6.2, 30.45], [-10.15, -1.05, 29.58], [-12.21, 1.38, 28.33], [-5.33, 4.1, 28.05], [-5.82, 6.84, 28.03], [-11.74, -1.34, 28.05], [-4.78, 5.61, 27.0], [-10.16, -1.04, 25.7], [-12.76, -0.13, 25.7], [-3.76, 4.4, 25.7], [-10.63, 1.68, 25.7], [-12.21, 1.38, 24.5], [-4.77, 5.6, 23.29], [-5.49, -4.36, 23.29], [-11.17, 0.17, 23.3], [-7.61, -6.19, 23.29], [-10.15, -1.05, 22.02], [-12.21, 1.34, 20.86], [-5.31, 4.12, 20.94], [-5.79, 6.79, 20.84], [-11.76, -1.37, 20.94], [-4.74, 5.56, 19.58]], "largest_force_eV_per_A": 0.047}, "run_times": ["structure search with the learned potential PET-MAD and D3 (190 atoms): 776 s on 16 vCPUs (AMD EPYC).", "r²SCAN+rVV10 relaxation of a slab in our DFT code, 3 runs (90 to 190 atoms): 66 to 665 s each on 16 vCPUs (AMD EPYC).", "r²SCAN+rVV10 single point of a slab in our DFT code (190 atoms): 378 s on 60 vCPUs (Intel Xeon).", "r²SCAN+rVV10 single point of a slab in our DFT code, 2 runs (90 to 100 atoms): 159 to 209 s each on 16 vCPUs (Intel Xeon)."]}